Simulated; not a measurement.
{"formula": "TiV2Se4S2", "space_group": "P3m1", "property": "plasma frequency and Fermi velocity", "method": {"name": "r²SCAN+rVV10", "program": "The DFT code and BoltzTraP2 26.3.1", "known_error": "In our tests on 28 metals, its plasma frequencies missed the measured ones by 13% in the median and were mostly too high, most of all in the magnets Fe and FeSn, at 1.7 and 2.6 times the measured."}, "notes": ["BoltzTraP2 interpolated the bands from 355 irreducible k-points. The sums over the Fermi surface are at 300 K, without spin–orbit coupling. The plasma frequency is Drude's, unscreened. All electrons are taken to have one mean free path λ, which isn't calculated. Correlations that make electrons heavier are left out.", "These are the figures of the magnetic order that is given, and can change much with that order.", "The remaining notes are on the crystal's structure and ground state.", "r²SCAN+rVV10 can give a metal moments that are too large, or that the real one lacks, and can choose the wrong order."], "caution": "Some of these results are doubtful; see the notes after them.", "structure": {"cell": {"a": 3.333, "c": 19.4}, "sites": [["Ti", "1a", 0, 0, 0], ["V", "1a", 0, 0, 0.3478], ["V", "1b", "1/3", "2/3", 0.6776], ["Se", "1a", 0, 0, 0.5962], ["Se", "1a", 0, 0, 0.7592], ["Se", "1b", "1/3", "2/3", 0.2663], ["Se", "1b", "1/3", "2/3", 0.4293], ["S", "1b", "1/3", "2/3", 0.077], ["S", "1b", "1/3", "2/3", 0.9226]], "relaxed_in": "r²SCAN+rVV10", "starting_structure": "a calculated one from the Alexandria database"}, "values": {"plasma_frequency_eV": 0.45, "rms_fermi_velocity_1e5_m_per_s": 1.07, "resistivity_times_mean_free_path_1e-16_ohm_m2": 294, "lowest_plasma_frequency_eV": 0.09, "highest_plasma_frequency_eV": 0.55, "resistivity_times_mean_free_path_along_best_axis_1e-16_ohm_m2": 200, "resistivity_times_mean_free_path_along_worst_axis_1e-16_ohm_m2": null, "spin_polarisation_of_current_percent": 34}, "ground_state": {"method": "r²SCAN+rVV10", "program": "dft", "energy_above_hull_meV_per_atom": 84, "magnetic_order": "ferromagnetic", "kind_of_order_is_decided_in_this_method": false}, "notes_on_the_results": {"notes": ["The plasma frequency is 0.55 eV in the ab plane and 0.09 along c, with a root mean square of 0.45.", "The resistivity times λ is 200 × 10⁻¹⁶ Ω m² in the ab plane and 4500 along c, with a harmonic mean of 294. A product of over 999 isn't given as a value, since it is only rough, and the k-mesh's noise can make it far too low.", "The mean plasma frequency is 0.37 eV for the majority spin and 0.26 eV for the minority spin, which add in squares. In these sums the two spins have 0.06 and 0.08 states per eV and atom, with root-mean-square velocities of 1.31 and 0.82 × 10⁵ m/s. With one relaxation time, the current's spin polarisation is 34%, in favour of the majority spin.", "A plasma frequency under 0.2 eV may be mostly the k-mesh's noise.", "In this method it has few carriers, whose number rests on a slight overlap of the bands, so these figures are only rough.", "The remaining notes are on the crystal's structure and ground state.", "The magnetic order is undecided, since the lowest states are too close to rank with confidence.", "The ground state's bands, in r²SCAN+rVV10, touch or overlap only slightly, and that functional can close a real gap."]}, "run_times": {"this_property": ["r²SCAN+rVV10 single point with band energies, 5 runs (9 atoms, 450 k-points, spin-polarised): from 18 s (bands at 54 k-points) to 77 s (bands at 320 k-points) on 16 vCPUs (AMD EPYC), summing to 3.6 min.", "BoltzTraP2, band interpolation and Boltzmann transport, 3 runs (9 atoms, 8 bands): from 3 s (165 irreducible k-points) to 4 s (355 irreducible k-points) on 4 vCPUs (AMD EPYC), summing to 11 s.", "Together these used 59 vCPU-minutes."]}}